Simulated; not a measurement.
{"formula": "K4Br2ClF", "space_group": "Imma", "property": "orbital make-up of the electronic states", "method": {"name": "r²SCAN+rVV10, with Löwdin's projections of the states", "program": "our DFT code", "known_error": "In our tests on 61 crystals, our DFT code and VASP agreed within 0.05 eV on a centre and 1 point on a share nine times in ten, but another choice of orbitals often changes a share by 10 to 60% of itself, and typically moves a centre by 0.1 eV, or by 0.3 for an early metal's d and 0.7 for a metal's p."}, "notes": ["Our DFT code projects the states on free atoms' orbitals, made orthogonal by Löwdin's method, and our own script averages over energy, so counts and shares are approximate.", "A shell's centre is the mean energy of the middle 80% of its filled states, over all its element's atoms, and its marks are the means around their 10% and 90% points. Its count includes its share of the bonds, so a formally empty shell has one too.", "What a shell has below the lowest energy that is counted, as in the 2s bands of N, O and F, is left out, so its count can be short.", "Energies are from the valence-band top, and states are counted down to −12 eV, or −17 for K 3p. A shell may have gaps between its marks, so its centre is a mean and needn't be a level. Weight in a distant band can pull a mark far out, and the centre too.", "The shares of the highest filled and the lowest empty state are means over any states that are degenerate with them. Those within 0.3 eV can differ, since a flatter band nearby can outweigh that state.", "These states are calculated without spin–orbit coupling, which would split Br 4p.", "The remaining notes are on the crystal's structure and ground state.", "The gap of a halide in r²SCAN+rVV10 is typically 25 to 35% too narrow, by our tests."], "caution": "Some of these results are doubtful; see the notes after them.", "values": {"filled_shells": {"K 3p": {"electrons_per_atom": 6.0, "centre_eV": -11.74, "lower_mark_eV": -11.9, "upper_mark_eV": -11.6}, "Br 4p": {"electrons_per_atom": 5.8, "centre_eV": -0.75, "lower_mark_eV": -1.3, "upper_mark_eV": -0.2}, "Cl 3p": {"electrons_per_atom": 5.8, "centre_eV": -1.56, "lower_mark_eV": -1.8, "upper_mark_eV": -1.1}, "F 2p": {"electrons_per_atom": 5.8, "centre_eV": -1.67, "lower_mark_eV": -1.8, "upper_mark_eV": -1.5}}, "shares_within_0.3_eV_of_the_valence_band_top_percent": {"Br 4p": 97, "Cl 3p": 1, "the rest": 1}, "shares_within_0.3_eV_of_the_conduction_band_bottom_percent": {"Br 4p": 1, "the rest": 98}, "shares_of_the_highest_filled_state_percent": {"Br 4p": 98, "Cl 3p": 1, "the rest": 1}, "shares_of_the_lowest_empty_state_percent": {"the rest": 100}}, "structure": {"cell": {"a": 8.723, "b": 8.748, "c": 12.318}, "sites": [["K", "8h", 0, 0.0307, 0.7461], ["K", "8i", 0.2418, 0.25, 0.5214], ["Br", "4a", 0, 0, 0], ["Br", "4c", 0.25, 0.25, 0.25], ["Cl", "4b", 0, 0, 0.5], ["F", "4d", 0.25, 0.25, 0.75]], "relaxed_in": "r²SCAN+rVV10", "starting_structure": "a calculated one from the Alexandria database"}, "ground_state": {"method": "r²SCAN+rVV10", "program": "our DFT code", "energy_above_hull_meV_per_atom": 60, "magnetic_order": "none"}, "notes_on_the_results": {"notes": ["The highest energy at which K 3p holds most of the states is −11.40 eV, and the next band begins 9.35 eV above that.", "The rest of the states lies in shells that aren't named, such as most elements' outer s, or in no orbital, as between the atoms. At the conduction-band bottom it is so large that the named shells are a poor description. Most metals' empty p shells aren't projected on, so their neighbours' counts and shares take in part of that weight."]}, "run_times": {"this_property": ["Our DFT code, r²SCAN+rVV10 single point with density of states (16 atoms, 4×4×4 k-mesh, 9×9×9 k-mesh for the density of states): 23 s on 16 vCPUs (AMD EPYC)."]}}